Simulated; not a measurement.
{"formula": "KZnGaBr4", "space_group": "P2_1/m", "property": "refractive index and optical absorption", "method": {"name": "r²SCAN+rVV10 by independent particles, moved to HSE06's gap, without excitons, local fields, phonons or spin–orbit coupling", "program": "dft", "known_error": "In our tests on 54 crystals with direct gaps over 1.2 eV, it missed the refractive index measured below the gap by 3% on average, while Abbe numbers were about a quarter too high, and absorption near the edge was often only half the measured."}, "notes": ["The onsets rest on HSE06's gap, which is too narrow in such halides, and leave out excitons, which lower a real edge and so take back part of that error. In our tests on five, that gap lay from 1.5 eV under the measured edge of absorption to 0.3 above it.", "Coordinates of k are in the reciprocal axes of the conventional cell.", "The remaining notes are on the crystal's structure and ground state.", "The gap of a halide in r²SCAN+rVV10 is typically 25 to 35% too narrow, by our tests."], "values": {"refractive_index_at_long_wavelengths": 1.94, "electronic_permittivity": 3.77, "refractive_index_at_589_nm": 2.01, "refractive_index_at_589_nm_by_polarisation": {"along b": 1.96, "at 36° from a": 2.0, "at 18° from c": 2.05}, "birefringence_at_long_wavelengths": 0.074, "birefringence_at_589_nm": 0.086, "abbe_number": 20, "onset_of_direct_absorption_at_1_per_μm_eV": 4.53, "onset_above_band_gap_eV": 0.2, "onset_of_direct_absorption_at_10_per_μm_eV": 4.71, "direct_absorption_at_589_nm_per_μm": 0, "efficiency_of_an_ideal_solar_cell_0.5_μm_thick_by_direct_absorption_percent": 0.0}, "structure": {"cell": {"a": 7.074, "b": 7.235, "c": 8.759, "beta": 108.39}, "sites": [["K", "2e", 0.2121, 0.25, 0.0445], ["Zn", "2e", 0.7764, 0.25, 0.212], ["Ga", "2e", 0.2525, 0.25, 0.552], ["Br", "2e", 0.5705, 0.25, 0.3809], ["Br", "2e", 0.6118, 0.25, 0.9281], ["Br", "4f", -0.0129, 0.4964, 0.7197]], "relaxed_in": "r²SCAN+rVV10", "starting_structure": "a calculated one from the Alexandria database"}, "ground_state": {"method": "r²SCAN+rVV10", "program": "dft", "energy_above_hull_meV_per_atom": 69, "magnetic_order": "none"}, "notes_on_the_results": {"notes": ["Every transition is moved up by 0.56 eV, which makes the least direct gap 4.53 eV, as in HSE06. The band gap in HSE06 is 4.33 eV, and without phonons nothing is absorbed between the two.", "The transition across r²SCAN+rVV10's least direct gap, at the zone-boundary point k = (0, 0, 0.5), is allowed: its Kane energy 2|p|²/m is 2.73 eV, as a mean over polarisations.", "Some polarisation reaches 1 per μm at 4.53 eV, and at 4.73 eV all of them do, a spread of 0.20 eV. The first polarisation lies at 10° from c and the last along b, 90° apart.", "Up to 12 eV, the mean ε₂, smoothed by 0.1 eV, has peaks of 5.8 at 5.3 eV and 4.2 at 9.1 eV."]}, "run_times": {"this_property": ["HSE06 single point with band energies (14 atoms, 18 k-points, bands at 9 k-points): 33 s on 16 vCPUs (Intel Xeon).", "r²SCAN+rVV10 single point with independent-particle optics (14 atoms, 40 k-points, 137 bands, k·p interpolation between the k-points): 94 s on 4 vCPUs (Intel Xeon).", "r²SCAN+rVV10 single point with independent-particle optics (14 atoms, 40 k-points, 1 k-point for the optics, 36 empty bands): 64 s on 4 vCPUs (Intel Xeon).", "Together these used 19 vCPU-minutes."]}}